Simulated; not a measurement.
{"formula": "KZnF3", "space_group": "Pm-3m", "property": "the elastic constants, and the bulk, shear and Young's moduli, in a hybrid", "method": {"name": "small strains in a hybrid, starting from the crystal as relaxed in r²SCAN0", "program": "dft", "run_in": "r²SCAN0", "as_run": ["The DFT code strained the relaxed crystal in r²SCAN0. Its stresses are corrected for a coarse k-mesh by runs of r²SCAN."], "in_general": "The crystal is strained slightly along each independent direction, in the hybrid that relaxed it and its own magnetic order. Each cell's atoms are relaxed on a coarse k-mesh, and r²SCAN's change of stress on a fine one corrects for that, except in a magnetic or correlated insulator, or where a strain nearly closes r²SCAN's gap. The moduli are Hill's means at 0 K. The DFT code relaxes the crystal and each strained cell's atoms, and gives the stresses. Our own scripts combine them and fit the constants."}, "notes": ["The DFT code strained the relaxed crystal in r²SCAN0. Its stresses are corrected for a coarse k-mesh by runs of r²SCAN."], "structure": {"cell": {"a": 4.025}, "sites": [["K", "1a", 0, 0, 0], ["Zn", "1b", 0.5, 0.5, 0.5], ["F", "3c", 0, 0.5, 0.5]], "relaxed_in": "r²SCAN0", "starting_structure": "a measured one from the Crystallography Open Database"}, "values": {"bulk_modulus_in_GPa": 88, "shear_modulus_in_GPa": 42, "Young's_modulus_in_GPa": 110}, "notes_on_the_results": {"notes": ["Elastic constants in GPa (atoms relaxed under strains of about 1%): C₁₁ = 152, C₁₂ = 56.1, C₄₄ = 39.1.", "A polycrystal, by Hill's mean: bulk modulus 88.2 GPa, shear modulus 42.5 GPa, Young's modulus 110 GPa, Poisson's ratio 0.29.", "Held at r²SCAN0's lattice and not its own, and with its atoms relaxed, r²SCAN gives a bulk modulus of 91.2 GPa and a shear modulus of 41.7 GPa."]}, "run_times": {"this_calculation": ["r²SCAN relaxation in a fixed cell for the elastic constants, 3 runs (5 atoms, 7×7×7 k-mesh, 1 step): 3 to 4 s each on 4 vCPUs, summing to 11 s.", "r²SCAN0 relaxation in a fixed cell for the elastic constants, 2 runs (5 atoms, 54 k-points, 1 step): 7 to 8 s each on 16 vCPUs (AMD EPYC).", "r²SCAN single point for the elastic constants, 4 runs (5 atoms): from 1 s (54 k-points) to 4 s (7×7×7 k-mesh) on 4 vCPUs, summing to 11 s.", "Together these used 5.5 vCPU-minutes."]}}